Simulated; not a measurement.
{"formula": "Ca2CoWO6", "space_group": "R3", "property": "band gap and magnetic moments under pressure", "method": {"name": "r²SCAN+U (U = 2.3 eV on Co and 3 eV on W), from cells of slightly less and more volume with the shape and atoms relaxed, at 0 K", "program": "dft", "known_error": "In our tests of r²SCAN on nine mostly stiff crystals without moments, the gap's dE/d ln V was on average 1.0 eV from the measured one and its dE/dP 7 meV per GPa, though a soft crystal's error per GPa can be many times that, and those tests say nothing of a magnet's slopes."}, "notes": ["The slopes leave out spin–orbit coupling, which can change them.", "The remaining notes are on the crystal's structure and ground state.", "In our tests on oxides, the gap in r²SCAN with a U missed measured ones by 0.5 eV on average, and was about as often too wide as too narrow.", "r²SCAN+U can choose the wrong magnetic order, or give one to a crystal that really has none."], "structure": {"cell": {"a": 5.512, "c": 13.493}, "sites": [["Ca", "3a", 0, 0, 0], ["Ca", "3a", 0, 0, 0.5027], ["Co", "3a", 0, 0, 0.2388], ["W", "3a", 0, 0, 0.7358], ["O", "9b", 0.0114, 0.4241, 0.4776], ["O", "9b", 0.0937, 0.7354, 0.3152]], "relaxed_in": "r²SCAN+U (U = 2.3 eV on Co and 3 eV on W)", "starting_structure": "a calculated one from the Materials Project"}, "values": {"gap_slope_with_pressure_meV_per_GPa": -42.7, "gap_slope_with_log_volume_eV": 5.41, "least_direct_gap_slope_with_log_volume_eV": 3.61, "log_moment_slope_with_log_volume": 0.01, "hydrostatic_bulk_modulus_GPa": 127}, "ground_state": {"method": "r²SCAN+U", "program": "dft", "energy_above_hull_meV_per_atom": 27, "band_gap_eV": 2.62, "band_gap_with_spin_orbit_eV": 2.59, "magnetic_order": "antiferromagnetic"}, "notes_on_the_results": {"notes": ["With 2% less and more volume (steps of 0.02 in ln V), and the shape and atoms relaxed, in the same magnetic order, the pressure changes by +2.67 and −2.40 GPa, which is a bulk modulus of 127 GPa. Each 1% of volume changes a by 0.18% and c by 0.64%.", "The r²SCAN+U gap changes by −111 meV when squeezed and by +105 meV when stretched, so dE/d ln V is 5.41 eV and dE/dP is −42.7 meV per GPa.", "The least direct gap changes by −72 meV when squeezed and by +73 meV when stretched, so its dE/d ln V is 3.61 eV and its dE/dP is −28.5 meV per GPa.", "The integral of the spin density's size, which is 0.30 μB per atom, changes by −0.01% when squeezed and by +0.01% when stretched, so d ln m/d ln V is 0.01.", "The remaining notes are on the crystal's structure and ground state.", "The crystal lies 27 meV per atom above another structure of this formula, a measured one (COD 7222332) in space group P2_1/c."]}, "run_times": {"this_property": ["r²SCAN+U relaxation in a fixed cell, 5 runs (20 atoms, 196 k-points, spin-polarised): from 32 s (4 steps) to 83 s (6 steps) on 16 vCPUs (AMD EPYC), summing to 4.5 min.", "r²SCAN+U single point with band energies, 3 runs (20 atoms, 196 k-points, bands at 36 k-points, spin-polarised): 31 to 37 s each on 16 vCPUs, summing to 1.7 min.", "Together these used 99 vCPU-minutes."]}}